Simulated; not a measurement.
{"series": "Ions by the loss of SiMe3 from Zn(SiMe3)X, in the gas", "what_changes": "the ligand X", "about": "These values are gathered from the members' own records, and the series may have further members that aren't given here. A pair of members is compared in the methods that have both. The methods disagree on it if two put it in opposite orders, each by more than any stated margin, and it's otherwise too close to tell if one is within that margin. Signs are counted likewise. A percentage is null where the mean size is within the margin. Agreement between methods doesn't show that they're right.", "quantities": [{"quantity": "the threshold at 0 K of dissociative attachment, with the electron on what is lost, in eV", "methods_and_checks": ["A threshold is the least energy that an electron has to bring for the parts at rest, with no barrier or resonance calculated, and a negative one means that the step gives out energy. Single points in PySCF, in a triple-zeta basis with diffuse functions (quadruple zeta for CCSD(T)), on ωB97X-D3(BJ) structures, with a shared spin–orbit shift and, unless the value is vertical, zero-point energy. A member may never have been made. Each ion has the lowest form that any start reached. Other isomers weren't searched for, and may lie lower. Thresholds of attachment aren't checked against measurements."], "members": [{"member": "e⁻ + ZnH(SiMe3) → ZnH + SiMe3⁻ (X = H)", "ωB97M-V": 2.01, "PBE0-D3(BJ)": 2.04, "r²SCAN-D4": 2.0, "B2GP-PLYP-D3(BJ)": 2.08, "CCSD(T)": 2.09}, {"member": "e⁻ + ZnMe(SiMe3) → ZnMe + SiMe3⁻ (X = Me)", "ωB97M-V": 2.04, "PBE0-D3(BJ)": 2.07, "r²SCAN-D4": 2.04, "B2GP-PLYP-D3(BJ)": 2.09, "CCSD(T)": 2.1}, {"member": "e⁻ + ZnEt(SiMe3) → ZnEt + SiMe3⁻ (X = Et)", "ωB97M-V": 1.98, "PBE0-D3(BJ)": 1.99, "r²SCAN-D4": 1.95, "B2GP-PLYP-D3(BJ)": 2.02}, {"member": "e⁻ + Zn(SiMe3)2 → Zn(SiMe3) + SiMe3⁻ (X = SiMe3, trimethylsilyl)", "ωB97M-V": 1.85, "PBE0-D3(BJ)": 1.86, "r²SCAN-D4": 1.83, "B2GP-PLYP-D3(BJ)": 1.89}], "agreement": {"margin": 0.05, "all methods": {"on_each_member's_sign": {"agree": 4, "disagree": 0}, "on_each_pair's_order": {"agree": 4, "disagree": 0, "too_close_to_tell": 2}}, "PBE0-D3(BJ) against ωB97M-V": {"on_each_member's_sign": {"agree": 4, "disagree": 0}, "on_each_pair's_order": {"agree": 4, "disagree": 0, "too_close_to_tell": 2}, "mean_difference": 0.02, "mean_absolute_difference_as_percent_of_the_mean_size": 1.0, "mean_absolute_difference_in_changes_between_members_as_percent_of_their_mean_size": 13.3}, "r²SCAN-D4 against ωB97M-V": {"on_each_member's_sign": {"agree": 4, "disagree": 0}, "on_each_pair's_order": {"agree": 4, "disagree": 0, "too_close_to_tell": 2}, "mean_difference": -0.015, "mean_absolute_difference_as_percent_of_the_mean_size": 0.8, "mean_absolute_difference_in_changes_between_members_as_percent_of_their_mean_size": 16.7}, "B2GP-PLYP-D3(BJ) against ωB97M-V": {"on_each_member's_sign": {"agree": 4, "disagree": 0}, "on_each_pair's_order": {"agree": 4, "disagree": 0, "too_close_to_tell": 2}, "mean_difference": 0.05, "mean_absolute_difference_as_percent_of_the_mean_size": 2.5, "mean_absolute_difference_in_changes_between_members_as_percent_of_their_mean_size": 16.7}, "CCSD(T) against ωB97M-V": {"on_each_member's_sign": {"agree": 2, "disagree": 0}, "on_each_pair's_order": {"agree": 0, "disagree": 0, "too_close_to_tell": 1}, "mean_difference": 0.07, "mean_absolute_difference_as_percent_of_the_mean_size": 3.5, "mean_absolute_difference_in_changes_between_members_as_percent_of_their_mean_size": null}}}, {"quantity": "the threshold at 0 K of dissociative ionisation, in eV", "methods_and_checks": ["A threshold is the least energy that an electron has to bring for the parts at rest, with no barrier or resonance calculated, and a negative one means that the step gives out energy. Single points in PySCF, in a triple-zeta basis with diffuse functions (quadruple zeta for CCSD(T)), on ωB97X-D3(BJ) structures, with a shared spin–orbit shift and, unless the value is vertical, zero-point energy. A member may never have been made. Each ion has the lowest form that any start reached. Other isomers weren't searched for, and may lie lower. The check that follows covers only the members that are marked as within it. On 16 measured thresholds of dissociative ionisation (of halomethanes, three hydrides and three carbonyls), ωB97M-V is off by a mean of 0.25 eV (2.1%), which passes the limit of 3% that was set beforehand, as do its trends."], "members": [{"member": "e⁻ + ZnH(SiMe3) → ZnH⁺ + SiMe3 + 2 e⁻ (X = H)", "ωB97M-V": 10.75, "PBE0-D3(BJ)": 10.68, "r²SCAN-D4": 10.79, "B2GP-PLYP-D3(BJ)": 10.72, "CCSD(T)": 10.82}, {"member": "e⁻ + ZnMe(SiMe3) → ZnMe⁺ + SiMe3 + 2 e⁻ (X = Me)", "ωB97M-V": 10.22, "PBE0-D3(BJ)": 10.09, "r²SCAN-D4": 10.17, "B2GP-PLYP-D3(BJ)": 10.1, "CCSD(T)": 10.25}, {"member": "e⁻ + ZnEt(SiMe3) → ZnEt⁺ + SiMe3 + 2 e⁻ (X = Et)", "ωB97M-V": 9.88, "PBE0-D3(BJ)": 9.7, "r²SCAN-D4": 9.73, "B2GP-PLYP-D3(BJ)": 9.72}, {"member": "e⁻ + Zn(SiMe3)2 → Zn(SiMe3)⁺ + SiMe3 + 2 e⁻ (X = SiMe3, trimethylsilyl)", "ωB97M-V": 8.64, "PBE0-D3(BJ)": 8.51, "r²SCAN-D4": 8.57, "B2GP-PLYP-D3(BJ)": 8.53}], "agreement": {"margin": 0.05, "all methods": {"on_each_member's_sign": {"agree": 4, "disagree": 0}, "on_each_pair's_order": {"agree": 6, "disagree": 0}}, "PBE0-D3(BJ) against ωB97M-V": {"on_each_member's_sign": {"agree": 4, "disagree": 0}, "on_each_pair's_order": {"agree": 6, "disagree": 0}, "mean_difference": -0.128, "mean_absolute_difference_as_percent_of_the_mean_size": 1.3, "mean_absolute_difference_in_changes_between_members_as_percent_of_their_mean_size": 4.9}, "r²SCAN-D4 against ωB97M-V": {"on_each_member's_sign": {"agree": 4, "disagree": 0}, "on_each_pair's_order": {"agree": 6, "disagree": 0}, "mean_difference": -0.0575, "mean_absolute_difference_as_percent_of_the_mean_size": 0.8, "mean_absolute_difference_in_changes_between_members_as_percent_of_their_mean_size": 8.8}, "B2GP-PLYP-D3(BJ) against ωB97M-V": {"on_each_member's_sign": {"agree": 4, "disagree": 0}, "on_each_pair's_order": {"agree": 6, "disagree": 0}, "mean_difference": -0.105, "mean_absolute_difference_as_percent_of_the_mean_size": 1.1, "mean_absolute_difference_in_changes_between_members_as_percent_of_their_mean_size": 6.0}, "CCSD(T) against ωB97M-V": {"on_each_member's_sign": {"agree": 2, "disagree": 0}, "on_each_pair's_order": {"agree": 1, "disagree": 0}, "mean_difference": 0.05, "mean_absolute_difference_as_percent_of_the_mean_size": 0.5, "mean_absolute_difference_in_changes_between_members_as_percent_of_their_mean_size": 7.5}}}, {"quantity": "the threshold at 0 K of dissociative attachment, with the electron on what remains, in eV", "methods_and_checks": ["A threshold is the least energy that an electron has to bring for the parts at rest, with no barrier or resonance calculated, and a negative one means that the step gives out energy. Single points in PySCF, in a triple-zeta basis with diffuse functions (quadruple zeta for CCSD(T)), on ωB97X-D3(BJ) structures, with a shared spin–orbit shift and, unless the value is vertical, zero-point energy. A member may never have been made. Each ion has the lowest form that any start reached. Other isomers weren't searched for, and may lie lower. Thresholds of attachment aren't checked against measurements."], "members": [{"member": "e⁻ + ZnH(SiMe3) → ZnH⁻ + SiMe3 (X = H)", "ωB97M-V": 2.11, "PBE0-D3(BJ)": 1.99, "r²SCAN-D4": 1.95, "B2GP-PLYP-D3(BJ)": 2.13, "CCSD(T)": 2.16}, {"member": "e⁻ + ZnMe(SiMe3) → ZnMe⁻ + SiMe3 (X = Me)", "ωB97M-V": 2.16, "PBE0-D3(BJ)": 2.03, "r²SCAN-D4": 1.99, "B2GP-PLYP-D3(BJ)": 2.1, "CCSD(T)": 2.16}, {"member": "e⁻ + ZnEt(SiMe3) → ZnEt⁻ + SiMe3 (X = Et)", "ωB97M-V": 2.12, "PBE0-D3(BJ)": 2.01, "r²SCAN-D4": 1.96, "B2GP-PLYP-D3(BJ)": 2.07}, {"member": "e⁻ + Zn(SiMe3)2 → Zn(SiMe3)⁻ + SiMe3 (X = SiMe3, trimethylsilyl)", "ωB97M-V": 1.92, "PBE0-D3(BJ)": 1.81, "r²SCAN-D4": 1.78, "B2GP-PLYP-D3(BJ)": 1.88}], "agreement": {"margin": 0.05, "all methods": {"on_each_member's_sign": {"agree": 4, "disagree": 0}, "on_each_pair's_order": {"agree": 3, "disagree": 0, "too_close_to_tell": 3}}, "PBE0-D3(BJ) against ωB97M-V": {"on_each_member's_sign": {"agree": 4, "disagree": 0}, "on_each_pair's_order": {"agree": 3, "disagree": 0, "too_close_to_tell": 3}, "mean_difference": -0.118, "mean_absolute_difference_as_percent_of_the_mean_size": 5.7, "mean_absolute_difference_in_changes_between_members_as_percent_of_their_mean_size": 9.6}, "r²SCAN-D4 against ωB97M-V": {"on_each_member's_sign": {"agree": 4, "disagree": 0}, "on_each_pair's_order": {"agree": 3, "disagree": 0, "too_close_to_tell": 3}, "mean_difference": -0.158, "mean_absolute_difference_as_percent_of_the_mean_size": 7.6, "mean_absolute_difference_in_changes_between_members_as_percent_of_their_mean_size": 12.3}, "B2GP-PLYP-D3(BJ) against ωB97M-V": {"on_each_member's_sign": {"agree": 4, "disagree": 0}, "on_each_pair's_order": {"agree": 3, "disagree": 0, "too_close_to_tell": 3}, "mean_difference": -0.0325, "mean_absolute_difference_as_percent_of_the_mean_size": 2.0, "mean_absolute_difference_in_changes_between_members_as_percent_of_their_mean_size": 34.2}, "CCSD(T) against ωB97M-V": {"on_each_member's_sign": {"agree": 2, "disagree": 0}, "on_each_pair's_order": {"agree": 0, "disagree": 0, "too_close_to_tell": 1}, "mean_difference": 0.025, "mean_absolute_difference_as_percent_of_the_mean_size": 1.2, "mean_absolute_difference_in_changes_between_members_as_percent_of_their_mean_size": 100.0}}}]}